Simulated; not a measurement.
{"material": "amorphous SiO₂/largely crystalline HfO₂ with an oxide layer of 50% Ce and 50% Ge", "family": "dipole layers between amorphous silica and largely crystalline hafnia", "design": {"dopant": "Ge", "codopant": "Ce", "share": 50}, "added_cations_1e14_per_cm2": {"Ce": 3.63, "Ge": 3.63}, "method": "Learned potentials made this structure. NEP89 quenched the two films, and PET-MAD relaxed them, and then, with every mass set to 25 u, melted the middle of the stack at 5000 K, held it at 3200 K for 4.5 ps, cooled it to 1400 K in 9 ps and then to 100 K, and relaxed it. r²SCAN at 500 eV (PAW, Γ point, dipole correction) then relaxed it for up to 12 steps, towards 0.12 eV/Å. Atoms tagged 0 stayed where the potentials put them, and those tagged 2 moved as one body. The undoped stacks' and crystalline oxides' values were calculated beforehand in the DFT code, with the same PAW files. A threshold shift is the vacuum step of a blank, which is the same stack with a layer of HfO₂, less this stack's.", "check_against_measurements": "This method missed its check: for six elements, differences between mean shifts were 0.32 V off, where 0.25 was allowed and predicting no change gives 0.44. That supports a large change's direction, and not its size. The other quantities are unchecked. No measured shift was compared for Ce. No measured shift was compared for Ge.", "limits": "There is no silicon channel, gate metal or fixed charge, and the layer was put at the interface by hand. The potentials have no explicit long-range electrostatics. PET-MAD's energies favour large dipoles more than r²SCAN's do, so it probably exaggerates differences between layers. The slab's free faces can set its gap. The melt's height is fixed by an assumed volume for each oxide, which the added thickness mostly repeats.", "note": "This is one small glass. Its step scatters from glass to glass by 0.6 to 1.2 V, depending on the layer, so only the mean of many is a prediction. A state's shares are as the DFT code divides it among the atoms, and another division would give other shares.", "zero_of_the_shifts": "The blank only adds HfO₂ to HfO₂, which should shift nothing, yet its vacuum step lies 0.26 ± 0.05 V from that of the stack with no layer, for an unknown cause. So the zero of these shifts is unsure by about that much, and those from the blank were mostly more negative than the measured ones.", "threshold_shift_of_all_cells_V": {"mean": -0.392, "standard_error": 0.061, "cells": 122, "mean_from_the_stack_with_no_layer": -0.126}, "r2SCAN": {"vacuum_step_hafnia_less_silica_eV": 0.274, "slab_gap_eV": 0.438, "highest_filled_state_shares": {"O": 0.95, "Si": 0.0, "Hf": 0.05, "Ge": 0.0, "Ce": 0.0}, "lowest_empty_state_shares": {"O": 0.04, "Si": 0.0, "Hf": 0.0, "Ge": 0.0, "Ce": 0.96}, "threshold_shift_V": -1.844, "largest_force_left_eV_per_angstrom": 0.59, "dopants": {"Ce": {"effective_coordination_number": 4.1, "oxygen_bond_angstrom": 2.171, "share_of_its_oxygens_on_Si": 0.79, "share_of_its_oxygens_on_Hf": 0.07}, "Ge": {"effective_coordination_number": 4.43, "oxygen_bond_angstrom": 1.793, "share_of_its_oxygens_on_Si": 0.33, "share_of_its_oxygens_on_Hf": 0.56}}, "Si_O_Si_bridges": 37, "oxygens_on_one_Si": 22, "O_O_bonds": 0}, "structure_from_the_learned_potentials": {"cell_angstrom": [10.5, 10.5, 29.0], "elements": "O Si Si O O Si Si O O Si O O O O O O Si Si O O O O O Si O O O O O Si O O Si Si Si O O O O O Si O Si O O Si O Si O O O O O O Si Si Si O Si O Si O O O O O Si Si Si O O O O O O O Hf O O Hf Hf O Hf O Hf O O Hf O O O Hf O O Hf O Hf O O Hf O O O O Hf O O O Hf Hf O O O Hf O Hf O Hf O O O Hf O Hf O Hf O O O Hf O O Hf O O Hf O Hf O O O Hf O O O Ge Ce Ce Ce O O O O Ce O Ge O O O Ge Ge O O O O O O O", "tags": "011101101001001000001100111100000101100011010011010001100011010011011000122121121211212112122221111211222212211222212111211221121211122122112122111111111111111111111111", "positions_angstrom": [[3.617, 1.126, 7.203], [1.672, 1.369, 10.542], [8.758, 1.836, 11.503], [5.983, 0.153, 10.426], [2.63, 7.328, 5.377], [5.985, 1.631, 11.158], [5.901, 4.234, 14.764], [6.095, 4.151, 5.614], [9.348, 6.194, 10.927], [1.507, 3.139, 5.999], [9.418, 0.23, 5.83], [1.879, 8.282, 9.813], [2.141, 4.634, 5.76], [0.182, 6.115, 5.822], [5.987, 2.812, 10.004], [10.441, 2.784, 5.667], [6.279, 2.517, 5.804], [1.749, 6.162, 6.153], [7.219, 9.412, 6.682], [8.988, 1.961, 7.753], [2.917, 3.756, 13.795], [8.43, 1.082, 10.082], [2.459, 2.173, 5.103], [8.832, 9.543, 6.783], [1.949, 5.391, 11.317], [5.549, 8.008, 11.047], [5.615, 4.683, 13.208], [3.084, 8.412, 12.209], [9.32, 8.074, 6.387], [2.61, 7.685, 8.472], [4.846, 8.746, 6.144], [6.202, 2.205, 7.403], [6.778, 5.261, 6.604], [9.984, 9.956, 12.925], [9.443, 6.507, 6.758], [0.463, 1.109, 9.483], [9.905, 0.923, 12.171], [1.699, 2.822, 7.594], [9.465, 6.393, 8.39], [7.808, 2.2, 5.352], [2.549, 7.976, 15.958], [7.41, 3.997, 15.246], [3.26, 8.761, 5.92], [6.91, 6.329, 9.73], [5.09, 1.649, 5.087], [9.194, 1.832, 6.129], [3.005, 1.538, 9.626], [1.839, 8.893, 11.334], [9.324, 9.931, 8.282], [8.282, 8.459, 10.078], [3.969, 6.852, 8.786], [2.619, 8.9, 7.398], [6.53, 4.688, 8.104], [2.098, 0.056, 11.39], [3.384, 2.749, 15.0], [3.077, 2.262, 8.23], [6.088, 8.315, 7.05], [6.265, 6.781, 6.559], [8.461, 6.828, 9.772], [4.63, 1.764, 12.022], [3.602, 1.123, 5.572], [7.265, 1.83, 12.137], [8.343, 5.433, 6.26], [1.749, 6.509, 7.76], [0.39, 8.878, 12.063], [2.789, 9.154, 17.049], [5.746, 3.326, 8.481], [9.475, 0.908, 8.898], [5.284, 6.768, 9.918], [5.972, 8.356, 8.682], [3.092, 10.142, 5.07], [4.138, 3.494, 8.33], [9.397, 2.382, 19.986], [0.236, 7.814, 21.907], [0.285, 9.565, 23.862], [5.762, 9.568, 13.526], [1.651, 9.564, 22.387], [5.856, 7.496, 17.87], [9.531, 0.101, 17.855], [6.9, 2.557, 22.405], [9.96, 7.478, 19.943], [5.488, 0.812, 21.917], [9.323, 0.612, 15.856], [1.454, 1.085, 18.21], [9.491, 4.308, 23.497], [6.914, 7.528, 14.232], [8.343, 9.561, 23.927], [10.364, 4.083, 19.819], [6.175, 4.502, 17.914], [8.011, 4.307, 22.118], [8.658, 8.867, 15.698], [6.9, 6.058, 22.405], [3.086, 9.562, 23.921], [8.345, 6.061, 23.927], [1.65, 2.563, 22.384], [6.856, 9.45, 20.244], [5.447, 7.841, 19.779], [3.601, 4.62, 18.502], [0.535, 7.388, 18.226], [6.903, 9.559, 22.4], [1.549, 9.74, 20.178], [4.436, 9.664, 19.776], [5.53, 2.557, 23.877], [5.484, 4.307, 21.919], [1.649, 6.064, 22.386], [2.766, 7.814, 22.103], [9.062, 5.685, 20.027], [8.014, 7.809, 22.113], [9.49, 7.81, 23.497], [7.242, 4.393, 19.484], [6.523, 6.124, 20.283], [5.485, 7.803, 21.918], [8.344, 2.557, 23.93], [9.492, 0.81, 23.496], [5.53, 6.056, 23.878], [9.785, 7.478, 16.552], [0.234, 4.312, 21.905], [2.83, 10.154, 18.703], [4.028, 1.456, 18.767], [3.679, 7.072, 19.333], [0.287, 2.563, 23.862], [2.565, 2.889, 18.331], [6.62, 2.589, 20.234], [4.233, 4.311, 23.499], [5.529, 9.56, 23.868], [2.14, 6.084, 18.592], [1.126, 6.068, 20.33], [2.768, 0.811, 22.101], [8.737, 4.026, 18.124], [4.233, 7.81, 23.499], [1.038, 4.34, 18.233], [8.575, 7.99, 18.343], [0.077, 0.805, 19.724], [2.764, 4.316, 22.103], [0.286, 6.061, 23.863], [5.729, 0.813, 19.702], [0.239, 0.817, 21.905], [4.234, 0.81, 23.497], [9.314, 3.309, 11.229], [1.489, 2.642, 20.235], [8.017, 0.81, 22.11], [4.895, 5.888, 17.393], [3.087, 2.562, 23.914], [3.087, 6.064, 23.918], [3.085, 1.202, 14.569], [8.185, 9.684, 18.778], [3.842, 10.279, 13.324], [0.301, 4.664, 10.59], [5.156, 7.052, 13.46], [0.98, 7.881, 15.578], [2.943, 6.562, 16.712], [5.004, 2.934, 15.135], [9.609, 2.568, 15.929], [3.683, 3.986, 11.883], [6.944, 0.312, 18.206], [8.791, 4.046, 16.352], [5.249, 5.598, 15.445], [9.421, 9.576, 20.13], [1.594, 2.794, 11.268], [6.662, 9.097, 10.203], [7.456, 9.295, 14.336], [3.618, 8.202, 14.745], [8.488, 9.328, 12.885], [10.5, 10.387, 14.395], [4.695, 5.651, 10.932], [7.586, 0.472, 14.973], [9.447, 5.643, 16.038], [2.665, 3.011, 16.383]]}, "structure_after_r2SCAN": {"cell_angstrom": [10.5, 10.5, 29.0], "elements": "O Si Si O O Si Si O O Si O O O O O O Si Si O O O O O Si O O O O O Si O O Si Si Si O O O O O Si O Si O O Si O Si O O O O O O Si Si Si O Si O Si O O O O O Si Si Si O O O O O O O Hf O O Hf Hf O Hf O Hf O O Hf O O O Hf O O Hf O Hf O O Hf O O O O Hf O O O Hf Hf O O O Hf O Hf O Hf O O O Hf O Hf O Hf O O O Hf O O Hf O O Hf O Hf O O O Hf O O O Ge Ce Ce Ce O O O O Ce O Ge O O O Ge Ge O O O O O O O", "tags": "011101101001001000001100111100000101100011010011010001100011010011011000122121121211212112122221111211222212211222212111211221121211122122112122111111111111111111111111", "positions_angstrom": [[3.617, 1.126, 7.203], [1.569, 1.383, 10.522], [8.69, 1.691, 11.707], [6.103, 0.022, 10.375], [2.63, 7.328, 5.377], [5.974, 1.489, 11.088], [5.453, 3.889, 14.809], [6.095, 4.151, 5.614], [9.39, 5.921, 10.937], [1.507, 3.139, 5.999], [9.418, 0.23, 5.83], [1.849, 8.273, 9.796], [2.141, 4.634, 5.76], [0.182, 6.115, 5.822], [5.963, 2.722, 9.99], [10.441, 2.784, 5.667], [6.279, 2.517, 5.804], [1.749, 6.162, 6.153], [7.219, 9.412, 6.682], [8.988, 1.961, 7.753], [2.443, 3.445, 13.684], [8.508, 1.344, 10.118], [2.459, 2.173, 5.103], [8.832, 9.543, 6.783], [2.06, 5.365, 11.92], [5.516, 7.907, 11.069], [5.225, 4.294, 13.226], [3.057, 8.431, 12.142], [9.32, 8.074, 6.387], [2.61, 7.685, 8.472], [4.846, 8.746, 6.144], [6.202, 2.205, 7.403], [6.778, 5.261, 6.604], [9.835, 9.638, 12.964], [9.443, 6.507, 6.758], [0.478, 1.022, 9.405], [9.753, 0.589, 12.197], [1.699, 2.822, 7.594], [9.465, 6.393, 8.39], [7.808, 2.2, 5.352], [2.101, 7.427, 15.858], [6.942, 3.496, 15.234], [3.26, 8.761, 5.92], [6.928, 6.268, 9.778], [5.09, 1.649, 5.087], [9.194, 1.832, 6.129], [2.952, 1.671, 9.697], [1.764, 8.874, 11.301], [9.324, 9.931, 8.282], [8.34, 8.309, 10.116], [3.969, 6.852, 8.786], [2.619, 8.9, 7.398], [6.53, 4.688, 8.104], [1.97, 0.04, 11.348], [2.836, 2.443, 14.905], [3.077, 2.262, 8.23], [6.088, 8.315, 7.05], [6.265, 6.781, 6.559], [8.537, 6.665, 9.796], [4.58, 1.564, 11.918], [3.602, 1.123, 5.572], [7.148, 1.622, 12.187], [8.343, 5.433, 6.26], [1.749, 6.509, 7.76], [0.361, 8.686, 12.089], [2.31, 8.616, 16.937], [5.746, 3.326, 8.481], [9.457, 0.925, 8.902], [5.277, 6.668, 9.936], [5.972, 8.356, 8.682], [3.092, 10.142, 5.07], [4.138, 3.494, 8.33], [8.858, 1.904, 19.928], [-0.284, 7.288, 21.841], [-0.236, 9.039, 23.795], [5.557, 9.172, 13.666], [1.13, 9.037, 22.32], [5.426, 7.027, 17.847], [8.959, -0.317, 17.869], [6.379, 2.03, 22.339], [9.501, 6.993, 19.872], [4.968, 0.285, 21.85], [9.055, 0.218, 15.897], [0.877, 0.522, 18.082], [8.971, 3.782, 23.431], [6.74, 7.115, 14.098], [7.823, 9.035, 23.861], [9.852, 3.586, 19.775], [5.686, 4.014, 17.866], [7.49, 3.78, 22.052], [8.374, 8.473, 15.686], [6.379, 5.532, 22.339], [2.566, 9.035, 23.855], [7.825, 5.535, 23.861], [1.13, 2.036, 22.318], [6.329, 8.934, 20.178], [4.944, 7.33, 19.739], [3.073, 4.013, 18.314], [0.101, 6.876, 18.127], [6.382, 9.032, 22.334], [1.009, 9.2, 20.081], [3.876, 9.112, 19.691], [5.009, 2.031, 23.811], [4.963, 3.78, 21.852], [1.129, 5.537, 22.32], [2.245, 7.288, 22.036], [8.593, 5.216, 19.972], [7.493, 7.282, 22.047], [8.969, 7.284, 23.43], [6.735, 3.865, 19.445], [6.025, 5.596, 20.218], [4.965, 7.276, 21.852], [7.824, 2.03, 23.864], [8.971, 0.284, 23.43], [5.01, 5.529, 23.811], [9.371, 6.966, 16.495], [-0.287, 3.786, 21.839], [2.286, 9.62, 18.607], [3.457, 0.914, 18.678], [3.283, 6.39, 19.193], [-0.234, 2.037, 23.796], [1.989, 2.328, 18.199], [6.074, 2.051, 20.143], [3.712, 3.785, 23.433], [5.008, 9.033, 23.802], [1.644, 5.497, 18.491], [0.672, 5.56, 20.238], [2.247, 0.285, 22.034], [8.242, 3.583, 18.058], [3.712, 7.284, 23.433], [0.498, 3.816, 18.151], [8.146, 7.501, 18.241], [-0.466, 0.304, 19.682], [2.243, 3.789, 22.037], [-0.235, 5.535, 23.797], [5.162, 0.292, 19.63], [-0.282, 0.29, 21.839], [3.713, 0.284, 23.431], [9.218, 3.175, 12.02], [0.965, 2.103, 20.13], [7.496, 0.283, 22.044], [4.424, 5.424, 17.407], [2.566, 2.036, 23.847], [2.566, 5.538, 23.852], [2.737, 0.899, 14.357], [7.644, 9.166, 18.725], [3.846, 10.202, 13.183], [0.162, 4.673, 12.149], [4.865, 6.784, 13.505], [0.543, 7.303, 15.424], [2.473, 6.012, 16.614], [4.425, 2.696, 15.211], [9.241, 2.174, 15.871], [3.592, 3.798, 11.822], [6.367, -0.245, 18.138], [8.34, 3.595, 16.311], [4.929, 5.317, 15.425], [8.884, 9.067, 20.085], [1.367, 2.777, 11.282], [6.699, 8.912, 10.206], [7.288, 8.892, 14.295], [3.205, 7.614, 14.661], [8.363, 8.949, 12.866], [10.287, 10.022, 14.456], [4.658, 5.496, 10.866], [7.402, 0.096, 14.888], [9.024, 5.152, 15.879], [1.973, 2.471, 16.215]]}, "run_times": ["melt and quench of 2 cells with the learned potential PET-MAD, 64 runs (168 atoms): 2,917 to 5,629 s each on 4 vCPUs (AMD EPYC, Intel Xeon).", "r²SCAN relaxation, 128 runs (168 atoms): 474 to 12,619 s each on 16 vCPUs (AMD EPYC, Intel Xeon).", "HSE06 single point, 4 runs (168 atoms): 518 to 1,249 s each on 16 vCPUs (AMD EPYC, Intel Xeon)."]}